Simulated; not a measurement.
{"step": "Ru(tmm)* → Ru* + tmm*", "abbreviations": {"tmm": "trimethylenemethane, C4H6"}, "face": "Ru(0001)", "about": "Part of a network of reactions for the thermal atomic layer deposition of Ru on itself. The slab was cut from the crystal at rev-vdW-DF2's lattice (a = 2.711, c = 4.276 Å), and is 6.4 Å thick, with its lowest 50% of atoms held. In rev-vdW-DF2's tests of this slab with Cl, CO and an adatom, a finer k-mesh than the energies' moved an energy of adsorption by up to 0.01 eV (0.5%), a wider cell (where the site was the same) by 0.01 eV (0.6%), and more held layers by 0.07 eV (3.3%), where the percentages are of those energies' mean size.", "method": "Plane-wave PAW DFT in our DFT code. rev-vdW-DF2 made the structures and vibrations, from starts that learned potentials proposed, and r²SCAN+rVV10, optB88-vdW and RPBE are single points on those structures. optB88-vdW is close kin to rev-vdW-DF2, so their agreement shows little, and RPBE has no dispersion, so it binds large fragments too weakly. A star marks what is adsorbed. Each fragment is alone in its cell on a clean face, where a film that grows is crowded and rough. Energies are electronic, with no zero-point energy unless they say so. The slab is Ru64, with its lowest 32 atoms held, in a cell of 1.02 nm² by 25 Å, with a dipole correction. Its k-mesh is 2×2 shifted for structures and 3×3 shifted for energies, which are extrapolated from a Gaussian smearing of 0.2 eV. Each energy had a search for lower electronic states. rev-vdW-DF2's also tested for a magnet, and the other methods have spin only where it found one. Wavenumbers are with the slab held still, so by the reduced mass the stretch of a bond to one of its atoms is too low, by up to about half where that atom is much the lighter. Reactants and products are each at their lowest found, and apart, from runs that aren't among those timed here. Atoms count as bonded within 1.22 times the sum of their covalent radii plus 0.1 Å, and hollows of different stacking aren't told apart.", "search": "The learned potential PET-MAD began 32 scans, and refined the lowest, which it also tried at 24 other places. Another learned potential climbed from 32 copies of the lowest tops. DFT tried 1 of the lowest paths, and a lower one may exist. Moves between sites and conformers are taken to be faster than the step. One calculator jumped between all these structures, which is the likely cause of any warning on its trajectory's energy.", "known_errors": ["Against 15 barriers of small molecules on Ru, Rh, Ir and NiAl, derived from measurements (three are those of functionals that match molecular beams, one of them RPBE), the mean absolute error was 0.41 eV (46% of the mean size) in rev-vdW-DF2, 0.50 (55%) in r²SCAN+rVV10, 0.35 (39%) in optB88-vdW and 0.16 (18%) in RPBE. On average rev-vdW-DF2 put the 7 from the gas 0.56 eV (77%) too low, the 5 splittings on the surface 0.29 eV (31%) too low and the 3 recombinations 0.28 eV (22%) too high. In rev-vdW-DF2, 29 differences between them of over 0.2 eV (0.87 on average) were 58% off, and 86% had the right sign. So rev-vdW-DF2 missed our pass mark (0.2 eV and 25%, with differences under 50% off and 85% right in sign). RPBE met it. Trends between faces are barely tested. No measured case had a halogen, a precursor or a large ligand, or was on Mo or a silicide.", "In all 26 whole reactions that were checked against tabulated enthalpies (of metal halides, carbonyls and RuO₄), all four methods put the way from the gaseous precursor to the film too far uphill, by a mean 1.6 to 1.9 eV a molecule (47% to 57% of the mean size). Their spread doesn't show this error, and how it's shared among the steps is unknown.", "A random 162 steps were searched again on PET-MAD alone, about three times as hard and from another seed. In rev-vdW-DF2 its top was over 0.1 eV lower (about 14% of a typical barrier) in 24, and that much higher in 11. Only 10 of the lower ones were converged saddles that lead to the products, and those were at most 0.5 eV lower.", "As a test of the program alone, VASP made r²SCAN+rVV10 single points on the same structures for 1099 steps of smaller fragments without spin. Its barriers differed from our DFT code's by a mean 0.004 eV (0.6% of their mean size), and by at most 0.03."], "outcome": "The top is a saddle that was converged on DFT's forces, with a negative curvature along its mode. DFT relaxations from its two sides gave the structures before and after it. Those could stop at 0.05 eV/Å, so either may be a shelf and no true minimum.", "top_above_the_reactants_eV": {"rev-vdW-DF2": 0.49, "r²SCAN+rVV10": 0.6, "optB88-vdW": 0.33, "RPBE": 0.38, "range": "0.27 eV, 60% of their mean size (0.27 eV without RPBE)"}, "reaction_energy_eV": {"rev-vdW-DF2": -0.32, "r²SCAN+rVV10": -0.25, "optB88-vdW": -0.46, "RPBE": -0.44, "range": "0.21 eV, 57% of their mean size (0.21 eV without RPBE)", "signs": "agree"}, "rates": {"about": "By transition-state theory, at kT/h over the highest in free energy of the top and the two sides, with no tunnelling, diffusion or count of equivalent paths. Where two fragments meet, a constant is per site, and is to be multiplied by both coverages. The adsorbate's atoms vibrate harmonically on a rigid slab, with imaginary modes and those under 50 cm⁻¹ raised to that, which understates the entropy of what is loosely bound.", "°C": [200, 300, 400], "forward": {"rev-vdW-DF2_zero_point_change_to_the_top_eV": 0.08, "rev-vdW-DF2_prefactor_over_the_top_at_300_°C_per_s": "4.6e+12", "log10_rate_constant_per_s": {"rev-vdW-DF2": [6.6, 7.6, 8.4], "r²SCAN+rVV10": [5.3, 6.6, 7.5], "optB88-vdW": [8.2, 9.0, 9.5], "RPBE": [7.7, 8.6, 9.2], "range": [2.9, 2.4, 2.0], "range_without_RPBE": [2.9, 2.4, 2.0]}}, "backward": {"rev-vdW-DF2_zero_point_change_to_the_top_eV": -0.01, "rev-vdW-DF2_prefactor_over_the_top_at_300_°C_per_s": "3.6e+12", "log10_rate_constant_per_s": {"rev-vdW-DF2": [4.1, 5.6, 6.7], "r²SCAN+rVV10": [3.7, 5.2, 6.3], "optB88-vdW": [4.3, 5.7, 6.8], "RPBE": [4.0, 5.5, 6.5], "range": [0.6, 0.5, 0.5], "range_without_RPBE": [0.6, 0.5, 0.5]}}}, "in_rev-vdW-DF2": {"apart": {"Ru(tmm)*": "Ru to 4 Ru; C to 1 Ru; C to 3 Ru; C to 2 Ru", "Ru*": "Ru to 3 Ru", "tmm*": "C to 1 Ru (×3)"}, "along_the_path": {"before": {"eV_against_the_top_on_the_structures_mesh": -0.39, "parting_Ru1–C2_Å": 2.15, "bonded": "Ru to 3 Ru; C to 1 Ru (×3)"}, "top": {"eV_against_the_top_on_the_structures_mesh": 0.0, "parting_Ru1–C2_Å": 2.91, "bonded": "Ru to 4 Ru; C to 1 Ru (×3)"}, "after": {"eV_against_the_top_on_the_structures_mesh": -0.17, "parting_Ru1–C2_Å": 3.48, "bonded": "Ru to 3 Ru; C to 1 Ru (×3)"}}, "at_the_top": {"bonds_to_the_slab_Å": {"Ru1–Ru(s)": [2.32, 2.33, 2.67, 3.07], "C2–Ru(s)": [2.18], "C6–Ru(s)": [2.17], "C9–Ru(s)": [2.17]}, "own_bonds_Å": {"C2–C5": 1.46, "C5–C6": 1.45, "C5–C9": 1.45}, "bader_charge_e": -0.46, "bader_charges_e": {"Ru1": -0.01, "C2": -0.19, "C5": -0.05, "C6": -0.16, "C9": -0.16}, "work_function_eV": {"clean": 5.3, "with_it": 4.43}, "d_band_centre_of_the_bonded_atoms_when_clean_eV": -1.46, "largest_move_of_a_slab_atom_Å": 0.19, "wavenumbers_cm-1": "49i 95 110 111 120 205 331 379 394 427 428 590 650 697 698 837 878 879 961 989 1007 1030 1291 1300 1409 1417 1430 2934 2974 2977 3002 3046 3047", "structure_Å": "Ru1 0.00 0.00 1.77; C2 -0.02 2.87 2.28; H3 0.90 2.45 2.72; H4 -0.94 2.46 2.71; C5 -0.01 4.32 2.20; C6 1.26 5.03 2.20; H7 2.11 4.48 2.60; H8 1.22 6.07 2.55; C9 -1.26 5.05 2.19; H10 -2.12 4.51 2.61; H11 -1.20 6.09 2.54; Ru(s) -0.01 -2.08 0.10; Ru(s) -1.54 0.22 0.04; Ru(s) 1.53 0.23 0.04; Ru(s) -0.01 2.58 0.12; Ru(s) 1.36 4.97 0.03; Ru(s) -1.37 4.97 0.03"}}, "run_times": ["a search for a fragment's poses with the learned potential PET-MAD (75 atoms): 240 s on 16 vCPUs (AMD EPYC).", "a search for a step's saddles with the learned potential PET-MAD (75 atoms): 1,022 s on 16 vCPUs (AMD EPYC).", "rev-vdW-DF2 search for a saddle and its ends in our DFT code, with the learned potential PET-MAD choosing the steps (75 atoms): 336 s on 16 vCPUs (AMD EPYC).", "rev-vdW-DF2 relaxation of a slab in our DFT code (64 atoms): 29 s on 16 vCPUs (AMD EPYC).", "rev-vdW-DF2 single point on a slab in our DFT code, with a search for lower electronic states, 3 runs (64 to 75 atoms): 18 to 340 s each on 16 vCPUs (AMD EPYC).", "r²SCAN+rVV10 single point on a slab in our DFT code, with a search for lower electronic states, 2 runs (64 to 75 atoms): 115 to 133 s each on 16 vCPUs (AMD EPYC).", "optB88-vdW single point on a slab in our DFT code, with a search for lower electronic states, 2 runs (64 to 75 atoms): 35 to 64 s each on 16 vCPUs (AMD EPYC).", "RPBE single point on a slab in our DFT code, with a search for lower electronic states, 2 runs (64 to 75 atoms): 31 to 38 s each on 16 vCPUs (AMD EPYC).", "searches for saddles and their ends with a learned potential, and not DFT (75 atoms): 28 s on one shared H100.", "rev-vdW-DF2 force constants of an adsorbate by finite differences in our DFT code, 2 runs (75 atoms): 392 to 466 s each on 16 vCPUs (AMD EPYC)."]}